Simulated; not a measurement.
{"formula": "Mg2CdTe3", "space_group": "Cc", "property": "point defect", "of": {"defect": "Li on Cd's site"}, "method": {"name": "DD-RSH-CAM supercell at one k-point, with the atoms held where r²SCAN+rVV10 left them after a search in PBEsol, and corrected for its size", "program": "VASP 6.6.1, with our DFT code for the band gap and the permittivities, and pydefect 0.10.1 for the correction", "known_error": "Four deep acceptors' levels were 0.4 to 1.2 eV deeper than measured."}, "notes": ["Charges from +1 to −1 were calculated, in a supercell of 48 atoms whose images lie 12.1 Å apart. There, at one mean-value k-point, away from Γ, VASP relaxed eight defect structures with PBEsol, and then, with r²SCAN+rVV10, the best at each charge that the defect held. A relaxation stops, often at its first step in the second functional, once it is predicted to gain under 4 meV more in the first or 8 meV in the second, and that gain is counted. One that runs out of steps may have up to 50 meV left. The size correction (after Kumagai and Oba) uses a static permittivity of 8.1 to 8.2 by axis.", "This Li has no valence electron left to give once the defect's charge is −1, so at +1 the further holes are on the host's atoms, some of which may have formed a new bond. Only the nearest neighbours are listed, so longer bonds may be left out.", "The remaining notes are on the crystal's structure and ground state.", "The gap in r²SCAN+rVV10 is typically 20 to 30% too narrow, by our tests.", "With spin–orbit coupling a gap in r²SCAN+rVV10 is usually too narrow, so it needn't be nearer the real one than the gap without."], "caution": "Some of these results are doubtful; see the notes after them.", "values": {"host_band_gap_eV": 3.3, "stable_charges": [1, -1], "further_charges_may_be_stable": true, "transition_levels": [{"charges": "+1/-1", "above_valence_band_eV": 0.54, "below_conduction_band_eV": 2.76}]}, "structure": {"cell": {"a": 7.914, "b": 13.713, "c": 7.921, "beta": 109.45}, "sites": [["Mg", "4a", 0, 0.0831, 0], ["Mg", "4a", 0.0017, 0.2495, 0.5001], ["Cd", "4a", 0.0016, 0.4161, 1.0007], ["Te", "4a", 0.3733, 0.0853, 0.122], ["Te", "4a", 0.3748, 0.2524, 0.6272], ["Te", "4a", 0.3806, 0.4166, 0.1272]], "relaxed_in": "r²SCAN+rVV10", "starting_structure": "a calculated one from the Alexandria database"}, "ground_state": {"method": "r²SCAN+rVV10", "program": "our DFT code", "energy_above_hull_meV_per_atom": 2, "magnetic_order": "none"}, "notes_on_the_results": {"notes": ["VASP then ran DD-RSH-CAM on three of the defect's structures and on the perfect cell, with the atoms held. Those are the states that were stable in r²SCAN or might become so, and the hybrid hasn't tested any other charge. The valence-band top is the perfect cell's highest level, moved by r²SCAN's step from its k-point to the true top, and the gap of 3.3 eV is DD-RSH-CAM's by our DFT code. These values leave out spin–orbit coupling, which narrows the ground state's gap by 0.26 eV. DD-RSH-CAM's share of exact exchange falls from 100% at short range to 18% at long range, which is the inverse of the crystal's electronic permittivity, and is half way between at 0.4 Å.", "As the Fermi level rises through the gap, the defect's charge goes from +1 to −1. (+1/−1) lies 0.54 eV above the valence-band top and 2.76 eV below the conduction-band bottom. It takes more than one electron at once, but there the charge 0 lies 0.04 eV higher, so near that a negative U isn't shown.", "Counting from the valence-band top, the study from r²SCAN+rVV10's energies, in HSE06's gap of 2.7 eV, has (0/−1) at 0.56 eV. That puts (0/−1) 2.15 eV below HSE06's conduction-band bottom. That study's energy at a charge of 0 isn't plain r²SCAN's, whose self-interaction tends to spread a carrier. The trapped hole's energy is taken from its orbital, as calculated in the same structure without that carrier.", "At a charge of −1, it has 4 Te at 2.75 Å, where Cd had 4 Te at 2.83 Å. At a charge of +1, it has 4 Te at 2.64 to 2.86 Å, where Cd had 4 Te at 2.83 Å, and lies 0.6 Å off the site, and 2 Te atoms have moved 0.8 to 1.0 Å off their sites.", "With self-interaction taken out, the study in r²SCAN traps a hole 0.56 eV from the valence-band top, at a charge of 0. Methods can differ by half an eV or more on such a carrier, even on one structure.", "No starting structure put a second hole into the first one's distortion, so a state with two may lie lower than any here, which would deepen its level or add one."]}, "run_times": {"this_property": ["Our DFT code, r²SCAN DFPT permittivity and Born charges with their ground state (12 atoms, 36 k-points, further k-points of its own for the field's response): 88 s on 16 vCPUs (AMD EPYC).", "Our DFT code, RPA@r²SCAN dielectric matrix at one q-point with its ground state (12 atoms, 1 k-point, 1,691 empty bands, 150 eV screening cutoff): 46 s on 16 vCPUs (AMD EPYC).", "Our DFT code, DD-RSH-CAM single point (12 atoms, 3×3×3 k-mesh): 2.1 min on 16 vCPUs (AMD EPYC).", "Our DFT code, DD-RSH-CAM's screened stand-in single point with band energies (12 atoms, 3×3×3 k-mesh, bands at 1 k-point): 2.9 min on 16 vCPUs (AMD EPYC).", "Our DFT code, r²SCAN single point, 2 runs (12 atoms): 36 s (3×3×3 k-mesh) and 56 s (96 k-points) on 4 vCPUs (Intel Xeon Platinum 8488C).", "Our DFT code, r²SCAN single point with band energies, 3 runs (12 atoms): from 12 s (3×3×3 k-mesh, bands at 5 k-points) to 37 s (3×3×3 k-mesh, bands at 80 k-points) on 4 vCPUs (AMD EPYC), summing to 81 s.", "Our DFT code, HSE06 single point with band energies (12 atoms, 3×3×3 k-mesh, bands at 1 k-point): 86 s on 16 vCPUs (AMD EPYC).", "Our DFT code, r²SCAN DFPT Γ-point phonons, permittivity and Born charges with their ground state (12 atoms, 36 k-points, further k-points of its own for the field's response): 77 s on 16 vCPUs (AMD EPYC).", "pydefect, finite-size charge corrections, 17 runs: 2 to 3 s each on 4 vCPUs, summing to 41 s.", "Its runs, timed or not, include those on the perfect crystal, and the semilocal search for the defect's structures."]}}